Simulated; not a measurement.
{"material": "amorphous SiO₂/largely crystalline HfO₂ with an oxide layer of 75% Ge and 25% In", "family": "dipole layers between amorphous silica and largely crystalline hafnia", "design": {"dopant": "In", "codopant": "Ge", "share": 75}, "added_cations_1e14_per_cm2": {"Ge": 5.44, "In": 1.81}, "method": "Learned potentials made this structure. NEP89 quenched the two films, and PET-MAD relaxed them, and then, with every mass set to 25 u, melted the middle of the stack at 5000 K, held it at 3200 K for 4.5 ps, cooled it to 1400 K in 9 ps and then to 100 K, and relaxed it. r²SCAN at 500 eV (PAW, Γ point, dipole correction) then relaxed it for up to 12 steps, towards 0.12 eV/Å. Atoms tagged 0 stayed where the potentials put them, and those tagged 2 moved as one body. The undoped stacks' and crystalline oxides' values were calculated beforehand in the DFT code, with the same PAW files. A threshold shift is the vacuum step of a blank, which is the same stack with a layer of HfO₂, less this stack's.", "check_against_measurements": "This method missed its check: for six elements, differences between mean shifts were 0.32 V off, where 0.25 was allowed and predicting no change gives 0.44. That supports a large change's direction, and not its size. The other quantities are unchecked. No measured shift was compared for Ge. No measured shift was compared for In.", "limits": "There is no silicon channel, gate metal or fixed charge, and the layer was put at the interface by hand. The potentials have no explicit long-range electrostatics. PET-MAD's energies favour large dipoles more than r²SCAN's do, so it probably exaggerates differences between layers. The slab's free faces can set its gap. The melt's height is fixed by an assumed volume for each oxide, which the added thickness mostly repeats.", "note": "This is one small glass. Its step scatters from glass to glass by 0.6 to 1.2 V, depending on the layer, so only the mean of many is a prediction. A state's shares are as the DFT code divides it among the atoms, and another division would give other shares.", "zero_of_the_shifts": "The blank only adds HfO₂ to HfO₂, which should shift nothing, yet its vacuum step lies 0.26 ± 0.05 V from that of the stack with no layer, for an unknown cause. So the zero of these shifts is unsure by about that much, and those from the blank were mostly more negative than the measured ones. This layer's mean shift is negative from the blank and positive from the stack with no layer, so the calculation doesn't show which way it moves a threshold.", "threshold_shift_of_all_cells_V": {"mean": -0.107, "standard_error": 0.071, "cells": 124, "mean_from_the_stack_with_no_layer": 0.168}, "r2SCAN": {"vacuum_step_hafnia_less_silica_eV": -2.266, "slab_gap_eV": 3.56, "highest_filled_state_shares": {"O": 0.94, "Si": 0.04, "Hf": 0.0, "Ge": 0.0, "In": 0.02}, "lowest_empty_state_shares": {"O": 0.57, "Si": 0.03, "Hf": 0.04, "Ge": 0.13, "In": 0.24}, "threshold_shift_V": 0.844, "largest_force_left_eV_per_angstrom": 0.095, "dopants": {"Ge": {"effective_coordination_number": 4.06, "oxygen_bond_angstrom": 1.76, "share_of_its_oxygens_on_Si": 0.3, "share_of_its_oxygens_on_Hf": 0.45}, "In": {"effective_coordination_number": 3.48, "oxygen_bond_angstrom": 1.996, "share_of_its_oxygens_on_Si": 0.86, "share_of_its_oxygens_on_Hf": 0.0}}, "Si_O_Si_bridges": 41, "oxygens_on_one_Si": 14, "O_O_bonds": 0}, "structure_from_the_learned_potentials": {"cell_angstrom": [10.5, 10.5, 29.0], "elements": "O O Si O O O O O O Si Si O Si Si Si O O O Si O O O Si O O O Si Si O O Si O O O Si O Si O O Si O O O O O Si O Si O Si Si O O Si Si Si O O O O O Si O O O O Si Si O O O O Hf Hf O Hf O O Hf O Hf O O Hf Hf O Hf O Hf O O O O O O Hf O O O O O Hf O Hf O O Hf Hf O O Hf O O O O O O O O O Hf O O O O Hf O O Hf Hf Hf O O Hf O Hf Hf O O O O O Hf O Ge O O O O O O Ge O Ge O O In Ge Ge Ge In O O O O O O", "tags": "10000100011111010100010000011110100100011101110110011100100100010010101011121212111122212122221111112211112121212221212212112212111122222222112211111111111111111111111", "positions_angstrom": [[5.272, 4.108, 10.181], [2.27, 1.735, 8.398], [4.449, 5.534, 6.2], [8.019, 7.15, 5.207], [8.524, 3.012, 6.432], [6.51, 5.501, 16.957], [5.318, 6.712, 5.459], [0.569, 9.319, 8.647], [6.514, 10.289, 7.698], [2.781, 0.781, 9.612], [3.066, 7.196, 11.91], [5.837, 8.65, 9.752], [4.073, 3.194, 13.52], [7.982, 4.948, 16.514], [6.81, 8.898, 8.515], [9.392, 6.584, 12.817], [5.598, 1.404, 5.834], [8.334, 9.052, 9.142], [6.651, 0.181, 6.099], [6.735, 7.722, 7.405], [9.37, 0.597, 7.851], [6.876, 1.113, 13.613], [8.494, 4.187, 7.544], [1.124, 5.967, 8.323], [9.398, 8.479, 6.898], [2.342, 7.92, 7.176], [1.857, 1.486, 6.81], [9.623, 3.823, 10.185], [3.876, 1.797, 10.276], [2.258, 7.612, 13.257], [8.466, 5.282, 12.343], [7.057, 4.287, 8.245], [4.267, 6.186, 12.334], [2.818, 5.676, 6.106], [5.484, 4.293, 8.589], [3.412, 3.644, 12.093], [4.62, 2.615, 6.332], [8.17, 0.663, 5.663], [8.886, 5.684, 7.128], [5.319, 8.91, 11.256], [8.324, 2.475, 18.286], [6.109, 7.999, 12.338], [1.88, 10.378, 6.578], [3.746, 8.526, 11.297], [2.944, 3.538, 14.685], [1.671, 5.354, 9.761], [4.791, 5.529, 7.795], [3.836, 3.405, 10.552], [5.503, 10.443, 11.694], [1.972, 9.331, 7.811], [1.638, 6.504, 6.856], [8.585, 4.963, 10.744], [4.224, 1.585, 13.375], [5.688, 6.583, 13.025], [9.27, 1.555, 6.528], [6.573, 7.714, 5.785], [2.125, 6.547, 10.772], [0.367, 1.914, 6.251], [4.869, 4.063, 5.6], [8.865, 3.978, 13.169], [4.868, 2.918, 7.934], [9.285, 6.987, 6.246], [3.149, 9.836, 8.803], [6.918, 5.638, 12.666], [9.59, 3.572, 8.572], [6.321, 9.27, 5.313], [5.455, 0.527, 13.212], [9.541, 9.507, 8.154], [1.72, 0.434, 10.775], [3.066, 2.214, 6.012], [2.855, 4.269, 9.572], [0.346, 6.641, 5.854], [4.944, 9.156, 19.781], [8.4, 4.015, 19.672], [3.127, 2.871, 20.013], [3.171, 0.432, 22.256], [8.251, 10.49, 18.317], [8.42, 9.523, 21.777], [8.28, 9.067, 19.74], [6.669, 7.118, 23.79], [9.993, 1.279, 18.328], [8.656, 5.974, 15.481], [10.488, 2.939, 19.405], [5.019, 4.142, 19.733], [10.17, 5.679, 22.267], [3.166, 4.305, 23.74], [8.424, 3.014, 23.363], [6.672, 2.833, 20.062], [4.922, 8.266, 23.361], [6.562, 8.091, 19.694], [1.422, 6.795, 21.974], [4.919, 1.55, 21.97], [4.921, 6.797, 21.972], [3.168, 9.555, 23.724], [10.172, 5.421, 20.092], [1.355, 9.434, 19.613], [3.065, 8.29, 16.123], [3.112, 0.07, 20.174], [9.407, 2.382, 10.831], [1.428, 0.492, 18.268], [10.169, 7.117, 23.79], [3.171, 5.678, 22.267], [4.782, 0.006, 18.278], [1.627, 4.227, 19.561], [2.237, 3.151, 17.644], [10.118, 8.11, 19.985], [6.67, 5.682, 22.264], [6.602, 1.434, 18.541], [10.174, 1.865, 23.783], [8.853, 5.124, 17.924], [8.421, 8.269, 23.362], [9.65, 0.185, 16.352], [8.426, 4.274, 21.784], [1.425, 1.549, 21.965], [1.416, 9.521, 21.776], [3.426, 1.168, 16.371], [6.673, 9.561, 23.733], [8.65, 8.034, 17.817], [4.926, 9.522, 21.778], [10.175, 4.307, 23.741], [3.264, 1.49, 18.583], [3.17, 1.862, 23.79], [1.497, 5.818, 18.132], [4.064, 6.216, 17.32], [4.916, 4.271, 21.784], [4.92, 3.014, 23.365], [0.741, 2.083, 15.644], [6.671, 4.308, 23.735], [7.947, 9.423, 16.47], [10.14, 6.764, 18.481], [4.721, 10.043, 16.145], [3.315, 5.376, 20.123], [8.419, 6.798, 21.972], [10.172, 0.43, 22.257], [6.67, 1.868, 23.786], [1.421, 8.265, 23.361], [6.67, 0.432, 22.258], [3.173, 7.115, 23.793], [10.17, 9.559, 23.732], [8.422, 1.549, 21.97], [1.082, 8.212, 17.921], [4.99, 2.682, 18.222], [1.423, 3.014, 23.363], [1.421, 4.27, 21.782], [2.642, 7.22, 17.74], [10.132, 0.169, 20.051], [0.556, 4.491, 10.532], [4.976, 9.849, 14.249], [8.543, 8.632, 14.763], [5.443, 3.865, 13.926], [9.854, 0.796, 13.477], [0.161, 0.561, 14.966], [3.225, 8.179, 19.161], [9.4, 7.151, 14.461], [6.575, 0.134, 20.156], [6.512, 0.422, 16.462], [7.321, 3.015, 14.061], [1.851, 8.296, 14.789], [2.381, 2.564, 15.985], [5.447, 6.71, 16.337], [0.192, 1.211, 11.728], [6.705, 5.292, 20.064], [5.392, 6.728, 14.611], [5.943, 8.389, 16.688], [7.882, 3.471, 15.969], [0.477, 7.322, 15.268], [1.521, 9.996, 14.635]]}, "structure_after_r2SCAN": {"cell_angstrom": [10.5, 10.5, 29.0], "elements": "O O Si O O O O O O Si Si O Si Si Si O O O Si O O O Si O O O Si Si O O Si O O O Si O Si O O Si O O O O O Si O Si O Si Si O O Si Si Si O O O O O Si O O O O Si Si O O O O Hf Hf O Hf O O Hf O Hf O O Hf Hf O Hf O Hf O O O O O O Hf O O O O O Hf O Hf O O Hf Hf O O Hf O O O O O O O O O Hf O O O O Hf O O Hf Hf Hf O O Hf O Hf Hf O O O O O Hf O Ge O O O O O O Ge O Ge O O In Ge Ge Ge In O O O O O O", "tags": "10000100011111010100010000011110100100011101110110011100100100010010101011121212111122212122221111112211112121212221212212112212111122222222112211111111111111111111111", "positions_angstrom": [[5.244, 4.1, 10.183], [2.27, 1.735, 8.398], [4.449, 5.534, 6.2], [8.019, 7.15, 5.207], [8.524, 3.012, 6.432], [6.675, 5.275, 16.676], [5.318, 6.712, 5.459], [0.569, 9.319, 8.647], [6.514, 10.289, 7.698], [2.794, 0.773, 9.604], [3.082, 7.092, 11.851], [5.816, 8.567, 9.704], [3.93, 2.884, 13.572], [8.11, 4.534, 16.552], [6.81, 8.898, 8.515], [9.405, 6.142, 12.92], [5.598, 1.404, 5.834], [8.33, 9.052, 9.142], [6.651, 0.181, 6.099], [6.735, 7.722, 7.405], [9.37, 0.597, 7.851], [6.788, 0.855, 13.72], [8.494, 4.187, 7.544], [1.124, 5.967, 8.323], [9.398, 8.479, 6.898], [2.342, 7.92, 7.176], [1.857, 1.486, 6.81], [9.634, 3.728, 10.182], [3.912, 1.766, 10.26], [2.31, 7.42, 13.233], [8.381, 4.944, 12.407], [7.057, 4.287, 8.245], [4.272, 6.029, 12.164], [2.818, 5.676, 6.106], [5.484, 4.293, 8.589], [3.41, 3.491, 12.149], [4.62, 2.615, 6.332], [8.17, 0.663, 5.663], [8.886, 5.684, 7.128], [5.353, 8.762, 11.223], [8.415, 1.896, 18.284], [6.166, 7.776, 12.23], [1.88, 10.378, 6.578], [3.773, 8.44, 11.312], [2.653, 2.995, 14.651], [1.633, 5.333, 9.754], [4.791, 5.529, 7.795], [3.83, 3.363, 10.578], [5.571, 10.271, 11.698], [1.972, 9.331, 7.811], [1.638, 6.504, 6.856], [8.484, 4.71, 10.807], [4.146, 1.307, 13.302], [5.656, 6.401, 12.927], [9.27, 1.555, 6.528], [6.573, 7.714, 5.785], [2.088, 6.546, 10.724], [0.367, 1.914, 6.251], [4.869, 4.063, 5.6], [8.703, 3.614, 13.217], [4.868, 2.918, 7.934], [9.285, 6.987, 6.246], [3.149, 9.836, 8.803], [6.85, 5.352, 12.774], [9.59, 3.572, 8.572], [6.321, 9.27, 5.313], [5.399, 0.275, 13.225], [9.541, 9.507, 8.154], [1.765, 0.411, 10.794], [3.066, 2.214, 6.012], [2.803, 4.219, 9.643], [0.346, 6.641, 5.854], [5.03, 8.575, 19.788], [8.493, 3.386, 19.708], [3.2, 2.253, 20.099], [3.259, -0.227, 22.294], [8.337, 9.923, 18.352], [8.509, 8.864, 21.815], [8.367, 8.482, 19.759], [6.758, 6.46, 23.829], [10.094, 0.714, 18.287], [9.228, 5.404, 15.761], [10.583, 2.342, 19.394], [5.102, 3.51, 19.8], [10.259, 5.02, 22.305], [3.255, 3.646, 23.779], [8.512, 2.356, 23.402], [6.78, 2.208, 20.104], [5.01, 7.607, 23.4], [6.642, 7.506, 19.701], [1.51, 6.136, 22.013], [5.008, 0.891, 22.009], [5.009, 6.139, 22.011], [3.257, 8.897, 23.762], [10.279, 4.798, 20.119], [1.424, 8.853, 19.64], [3.11, 8.024, 16.123], [3.203, -0.558, 20.217], [9.56, 2.257, 10.781], [1.532, -0.086, 18.315], [10.257, 6.459, 23.828], [3.259, 5.02, 22.306], [4.846, -0.532, 18.306], [1.709, 3.662, 19.588], [2.396, 2.705, 17.759], [10.201, 7.492, 20.013], [6.758, 5.023, 22.302], [6.696, 0.845, 18.564], [10.263, 1.206, 23.822], [8.777, 4.608, 18.066], [8.509, 7.61, 23.4], [9.634, -0.399, 16.307], [8.514, 3.615, 21.822], [1.513, 0.89, 22.003], [1.504, 8.862, 21.815], [3.463, 0.744, 16.416], [6.761, 8.902, 23.772], [8.715, 7.484, 17.86], [5.014, 8.863, 21.816], [10.264, 3.648, 23.78], [3.342, 0.92, 18.652], [3.259, 1.203, 23.829], [1.568, 5.288, 18.165], [4.031, 5.737, 17.075], [5.004, 3.612, 21.823], [5.008, 2.356, 23.404], [0.687, 1.552, 16.125], [6.759, 3.649, 23.774], [7.948, 8.864, 16.53], [10.191, 6.18, 18.502], [4.75, 9.629, 16.14], [3.413, 4.763, 20.149], [8.508, 6.139, 22.011], [10.261, -0.229, 22.296], [6.759, 1.209, 23.825], [1.509, 7.606, 23.4], [6.759, -0.226, 22.297], [3.261, 6.456, 23.831], [10.258, 8.9, 23.77], [8.51, 0.89, 22.009], [1.126, 7.672, 17.925], [5.078, 2.105, 18.282], [1.512, 2.355, 23.401], [1.509, 3.611, 21.82], [2.675, 6.709, 17.697], [10.218, -0.439, 20.063], [0.485, 4.537, 10.544], [4.907, 9.57, 14.223], [8.414, 7.947, 14.864], [5.223, 3.558, 14.2], [9.936, 0.802, 13.591], [0.141, 0.237, 15.036], [3.327, 7.589, 19.126], [9.523, 6.647, 14.572], [6.656, -0.481, 20.186], [6.582, -0.067, 16.509], [7.142, 2.759, 14.174], [1.934, 8.084, 14.77], [2.368, 2.116, 16.107], [5.423, 6.332, 16.176], [0.292, 1.172, 11.834], [6.766, 4.668, 20.12], [5.237, 6.562, 14.486], [5.926, 7.953, 16.699], [7.896, 3.064, 16.033], [0.583, 7.098, 15.24], [1.534, 9.774, 14.582]]}, "run_times": ["melt and quench of 2 cells with the learned potential PET-MAD, 64 runs (167 atoms): 2,345 to 8,513 s each on 4 vCPUs (AMD EPYC, Intel Xeon).", "r²SCAN relaxation, 126 runs (167 atoms): 116 to 744 s each on 16 vCPUs (AMD EPYC, Intel Xeon).", "HSE06 single point, 4 runs (167 atoms): 436 to 985 s each on 16 vCPUs (AMD EPYC, Intel Xeon).", "r²SCAN relaxation (167 atoms): 988 s on 16 vCPUs (Intel Xeon)."]}